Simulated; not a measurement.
{"formula": "CaGeO3", "space_group": "C2/c", "property": "spin–orbit splittings at the band edges", "method": {"name": "r²SCAN with spin–orbit coupling", "program": "dft", "known_error": "In our tests on 11 semiconductors with no atom heavier than tellurium, r²SCAN's split-off energies were typically 5% under the measured ones (in Carrier and Wei, arXiv:cond-mat/0403409), while its gaps are usually too narrow, and its spin splittings have had only one test against measurement (Sakano et al., arXiv:1205.3005)."}, "notes": ["The bands, and so the gap, were made self-consistent with spin–orbit coupling, with no atom moved.", "The crystal has an inversion, which with time reversal keeps every level twofold, so no band's spins are split.", "Coordinates of k are in the reciprocal axes of the conventional cell.", "The remaining notes are on the crystal's structure and ground state.", "The gap in r²SCAN is typically 20 to 30% too narrow, by our tests."], "values": {"r²SCAN_gap_without_the_coupling_eV": 3.99, "r²SCAN_gap_with_the_coupling_eV": 3.99, "valence_top_at": "near k = (0.12, 0.01, 0.25)", "conduction_bottom_at": "Γ", "valence_spin_splitting_meV": 0, "valence_spin_splitting_coefficient_α_eV_Å": 0, "conduction_spin_splitting_meV": 0, "conduction_spin_splitting_coefficient_α_eV_Å": 0}, "structure": {"cell": {"a": 11.96, "b": 6.927, "c": 10.952, "beta": 110.77}, "sites": [["Ca", "4c", 0.25, 0.25, 0], ["Ca", "8f", 0.0858, 0.2445, 0.4993], ["Ge", "4e", 0, 0.854, 0.25], ["Ge", "8f", 0.1345, 0.4468, 0.2451], ["O", "4e", 0, 0.3375, 0.25], ["O", "8f", 0.0534, 0.0539, 0.9045], ["O", "8f", 0.1223, 0.2953, 0.7483], ["O", "8f", 0.1249, 0.4043, 0.0869], ["O", "8f", 0.233, 0.3988, 0.3985]], "relaxed_in": "r²SCAN", "starting_structure": "a calculated one from the Alexandria database"}, "ground_state": {"method": "r²SCAN", "program": "dft", "energy_above_hull_meV_per_atom": 39, "magnetic_order": "none"}, "notes_on_the_results": {"notes": ["Without the coupling, neither edge is a threefold level that lies clear of the other bands, so no split-off energy is given.", "The remaining notes are on the crystal's structure and ground state.", "The crystal lies 39 meV per atom above another structure of this formula, one from the Materials Project in space group I4_1/a."]}, "run_times": {"this_property": ["r²SCAN+SOC single point with band energies (30 atoms, 24 k-points, with a search for the band edges over many further k-points): 36 s on 16 vCPUs (AMD EPYC)."]}}